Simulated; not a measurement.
{"formula": "ThN", "space_group": "Fm-3m", "property": "an error bar on a formation energy", "method": {"name": "BEEF-vdW's ensemble, starting from the crystal as relaxed in r²SCAN", "program": "VASP 6.6.1", "settings": {"compare": "elements"}, "run_in": "BEEF-vdW", "as_run": ["Energies in BEEF-vdW, by VASP. Each spread is one standard deviation over its ensemble of functionals, with the structures and densities held.", "The crystal was relaxed again in BEEF-vdW, and its volume grew by 1.0%."], "by_quantity": ["formation energy: BEEF-vdW, with its ensemble's spread"], "in_general": "The crystal, its elements and competing phases are relaxed in BEEF-vdW, which has an ensemble of variants (Wellendorff et al., 2012). All variants are GGAs with the same dispersion, so their spread misses shared errors. Of our 124 nonmagnetic compounds, 65% had a measured enthalpy within one spread. BEEF-vdW's formation enthalpies averaged 0.18 eV per atom too shallow for insulators, 0.12 for carbides, nitrides and borides, and about right for intermetallics. VASP gives the energies, their parts, forces and stresses, and ASE makes the ensemble's members from the parts. Our own scripts step the structures to their minima, take differences between phases, and work out the members' spread and shares."}, "notes": ["Energies in BEEF-vdW, by VASP. Each spread is one standard deviation over its ensemble of functionals, with the structures and densities held.", "It wasn't set against any competing phase."], "values": {"formation_energy_in_BEEF-vdW_in_eV_per_atom": -1.521, "spread_of_the_formation_energy_over_BEEF-vdW's_ensemble_in_eV_per_atom": 0.227}, "structure": {"cell": {"a": 5.169}, "sites": [["Th", "4a", 0, 0, 0], ["N", "4b", 0.5, 0.5, 0.5]], "relaxed_in": "r²SCAN", "starting_structure": "a measured one from the Crystallography Open Database"}, "notes_on_the_results": {"notes": ["The crystal was relaxed again in BEEF-vdW, and its volume grew by 1.0%.", "Formation energy: −1.521 eV per atom, with a spread of 0.227, from fcc Th (space group Fm-3m) and N₂ molecules."], "on_the_method": {"uncertainty_of_the_calculation": {"formation energy": "0.23 eV per atom"}}}, "run_times": {"this_calculation": ["VASP, BEEF-vdW single point (2 atoms, 5×5×5 k-mesh, light settings): 9 s on 16 vCPUs (AMD EPYC).", "The learned potential PET-OMat, finite-difference Hessian to precondition DFT's relaxation, 2 runs (2 atoms): 7 to 8 s each on 4 vCPUs (Intel Xeon).", "VASP, BEEF-vdW relaxation, 2 runs (2 atoms, 3 steps): 41 s (11×11×11 k-mesh) and 53 s (15×15×15 k-mesh) on 16 vCPUs (AMD EPYC).", "VASP, BEEF-vdW single point with its error ensemble, 3 runs: from 16 s (1 atom, 15×15×15 k-mesh) to 3.0 min (2 atoms, 1 k-point) on 16 vCPUs, summing to 3.7 min.", "Together these used 87 vCPU-minutes."]}}